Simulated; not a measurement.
{"formula": "WS2", "space_group": "P6_3/mmc", "property": "effective masses", "method": {"name": "r²SCAN+rVV10 without spin–orbit coupling or phonons, as the bare bands' conductivity masses, averaged over each edge's carriers at 300 K", "program": "The DFT code and BoltzTraP2 26.3.1", "known_error": "In our tests against HSE06 with spin–orbit coupling, r²SCAN's mean masses were 8% off for the electrons of 12 semiconductors and 13% off for the holes of nine, which were mostly too light."}, "notes": ["A carrier's mass is the harmonic mean over directions.", "The distance to the next band is the least at one k-point, among the states within 0.1 eV of the edge.", "Spin–orbit coupling on its heavy atoms can change the masses markedly.", "Coordinates of k are in the reciprocal axes of the conventional cell.", "The remaining notes are on the crystal's structure and ground state.", "A crystal with this formula and space group has been made, but this one began from another, predicted structure, and needn't have the same arrangement of atoms.", "The gap in r²SCAN+rVV10 is typically 20 to 30% too narrow, by our tests."], "caution": "Some of these results are doubtful; see the notes after them.", "structure": {"cell": {"a": 3.173, "c": 12.623}, "sites": [["W", "2b", 0, 0, 0.25], ["S", "4f", "1/3", "2/3", 0.1263]], "relaxed_in": "r²SCAN+rVV10", "starting_structure": "a calculated one from the Open Quantum Materials Database"}, "values": {"electron_mass_mₑ": 0.61, "electron_masses_by_direction_mₑ": {"in the ab plane": 0.63, "along c": 0.58}, "electron_density_of_states_mass_mₑ": 2.2, "effective_density_of_conduction_states_at_300_K_per_cm3": 8.4e+19, "conduction_bottom_at": "near k = (0.17, 0.17, 0)", "distance_to_the_next_conduction_band_eV": 0.0, "hole_mass_mₑ": 0.7, "hole_masses_by_direction_mₑ": {"in the ab plane": 0.71, "along c": 0.68}, "hole_density_of_states_mass_mₑ": 0.7, "effective_density_of_valence_states_at_300_K_per_cm3": 1.5e+19, "valence_top_at": "Γ", "distance_to_the_next_valence_band_eV": 0.67}, "measured": ["Measured on WS2 (single-layer 2H, P63/mmc): hole mass 0.45 m_e (monolayer, doped, 85 K, ARPES).", "Measured on WS2 (single layer, P63/mmc): hole mass 0.4 m_e (monolayer, film, 110 K, ARPES).", "Measured on WS2 (single layer, P63/mmc): hole mass 0.39 m_e (monolayer, film, 300 K, parabolic fit of ARPES bands)."], "ground_state": {"method": "r²SCAN+rVV10", "program": "dft", "energy_above_hull_meV_per_atom": 6, "magnetic_order": "none"}, "notes_on_the_results": {"notes": ["HSE06 puts the conduction bottom at K, so the electrons' masses may differ from these.", "The remaining notes are on the crystal's structure and ground state.", "The crystal lies 6 meV per atom above another structure of this formula, a measured one (COD 9012191) in space group P6_3/mmc too but with its atoms arranged differently."]}, "run_times": {"this_property": ["r²SCAN+rVV10 single point with band energies, 5 runs (6 atoms, 98 k-points): from 3 s (bands at 20 k-points) to 7 s (bands at 239 k-points) on 4 vCPUs (AMD EPYC), summing to 26 s.", "r²SCAN+rVV10 single point with band energies, 2 runs (6 atoms, 98 k-points, bands at 320 k-points): 4 to 6 s each on 16 vCPUs (AMD EPYC).", "BoltzTraP2, band interpolation and Boltzmann transport (6 atoms, 4 bands, 504 irreducible k-points): 69 s on 4 vCPUs (AMD EPYC).", "Together these used 9.0 vCPU-minutes."]}}